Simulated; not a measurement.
{"formula": "La3Pd7As4", "space_group": "C2/m", "property": "relaxed structure and formation energy", "method": {"name": "r²SCAN", "program": "dft", "known_error": "On compounds other than oxides and halides in our tests, it missed measured formation enthalpies by 0.06 eV per atom and volumes by 1.6% on average. Its competing phases and elements may have used any of our builds. Put on one zero, their energies agreed within 0.13 meV per atom in nine of ten, but about one magnetic run in fifty ended in another state."}, "notes": ["A learned potential took the relaxation's first steps, and DFT finished it. No distortion of lower symmetry was looked for, except any that an order of spins or orbitals brings, so the crystal may be unstable against one.", "The hull is built from a list of measured and predicted phases of these elements, in the same method. Most of those were relaxed by a learned potential and then loosely by DFT, which in a few left the potential's cell as it was.", "In our tests the cohesive energies of 22 transition metals missed by 0.4 eV per atom on average, and a compound carries its elements' errors in proportion.", "The states at the Fermi level are averaged over about 0.1 eV.", "A label such as La1 counts that element's sites, in the structure's order.", "The formation energy is relative to double hcp La, fcc Pd (ferromagnetic in r²SCAN, unlike the real metal; the moments lower that metal by about 10 meV per Pd atom) and black As (not its usual form).", "Our list of phases has no other structure of this formula, so none was compared."], "caution": "Some of these results are doubtful; see the notes after them.", "structure": {"cell": {"a": 16.199, "b": 4.242, "c": 9.377, "beta": 121.7}, "sites": [["La", "2a", 0, 0, 0], ["La", "4i", 0.3163, 0, 0.3573], ["Pd", "2c", 0, 0, 0.5], ["Pd", "4i", 0.1129, 0, 0.3576], ["Pd", "4i", 0.2995, 0, 0.9613], ["Pd", "4i", 0.5144, 0, 0.7327], ["As", "4i", 0.1176, 0, 0.8185], ["As", "4i", 0.3437, 0, 0.7325]], "relaxed_in": "r²SCAN", "before_relaxation": {"source": "a calculated one from the Alexandria database", "space_group": "C2/m", "cell": {"a": 16.191, "b": 4.284, "c": 9.697, "beta": 125.74}, "sites": [["La", "2a", 0, 0, 0], ["La", "4i", 0.3211, 0, 0.3316], ["Pd", "2c", 0, 0, 0.5], ["Pd", "4i", 0.1487, 0, 0.4064], ["Pd", "4i", 0.3042, 0, 0.9681], ["Pd", "4i", 0.4954, 0, 0.7201], ["As", "4i", 0.1086, 0, 0.8244], ["As", "4i", 0.3352, 0, 0.727]]}}, "values": {"formation_energy_eV_per_atom": -1.008, "energy_above_hull_meV_per_atom": 18, "cohesive_energy_eV_per_atom": 4.72, "band_gap_eV": 0.0, "states_at_fermi_level_per_eV_per_atom": 0.3, "unenhanced_sommerfeld_coefficient_mJ_per_K2_per_mol_of_atoms": 0.7, "density_g_per_cm3": 8.85, "volume_Å3_per_atom": 19.58, "magnetic_order": "none", "dimensions_of_bonding": 3, "is_polar": false, "nearest_neighbours_Å": {"Pd–As": 2.52, "La–Pd": 2.85, "La–As": 3.1}, "neighbours": {"La1": "6 Pd (2 at 2.85 and 4 at 3.38 Å) and 6 As (2 at 3.15 and 4 at 3.24 Å)", "La2": "5 As (2 at 3.10, 2 at 3.20 and 1 at 3.31 Å) and 10 Pd at 3.12 to 3.58 Å", "Pd1": "2 As at 2.56 Å, 6 Pd (2 at 2.77 and 4 at 2.96 Å) and 4 La at 3.31 Å", "Pd2": "2 As at 2.52 Å, 3 Pd (2 at 2.76 and 1 at 2.77 Å) and 4 La (1 at 2.85, 2 at 3.12 and 1 at 3.30 Å) [1 more As at 3.19 Å]", "Pd3": "4 As (1 at 2.52, 1 at 2.59 and 2 at 2.77 Å), 3 Pd (1 at 2.87 and 2 at 2.97 Å) and 3 La (2 at 3.32 and 1 at 3.58 Å) [PdAs₄ tetrahedron, angles 100 to 112°]", "Pd4": "3 As (2 at 2.55 and 1 at 2.76 Å), 5 Pd (2 at 2.76, 1 at 2.87 and 2 at 2.96 Å) and 4 La (1 at 3.27, 1 at 3.29 and 2 at 3.38 Å)", "As1": "6 Pd at 2.52 to 2.77 Å and 3 La (1 at 3.15 and 2 at 3.20 Å)", "As2": "4 Pd (2 at 2.52, 1 at 2.59 and 1 at 2.76 Å) and 5 La (2 at 3.10, 2 at 3.24 and 1 at 3.31 Å)"}, "lowest_mixture_of_other_formulas": [{"formula": "LaPd4As2", "space_group": "P4_2/mnm", "share_of_atoms": 0.556, "formation_energy_eV_per_atom": -0.829, "structure_is_from": "Alexandria"}, {"formula": "LaPdAs", "space_group": "P6_3/mmc", "share_of_atoms": 0.357, "formation_energy_eV_per_atom": -1.398, "structure_is_from": "the Materials Project"}, {"formula": "La2Pd8As", "space_group": "Amm2", "share_of_atoms": 0.087, "formation_energy_eV_per_atom": -0.758, "structure_is_by_analogy": true}], "energy_above_that_mixture_meV_per_atom": 18}, "notes_on_the_results": {"notes": ["The crystal's relaxation moved far from the starting structure.", "Through its 6 As, La1 shares edges with 4 La and 10 Pd, and corners with 12 La (La–As–La 116 to 149°) and 8 Pd. Through its 5 As, La2 shares edges with 5 La and 5 Pd, and corners with 6 La (La–As–La 116 to 149°) and 14 Pd. Through its 2 to 4 As, each Pd shares edges with 0 to 5 La and 0 to 3 Pd, and corners with 4 to 6 La and 6 to 12 Pd (Pd–As–Pd 63 to 148°).", "No lower state came from starting with parallel spins."]}, "run_times": {"relaxation_and_ground_state": ["The learned potential PET-MAD, first guess at the structure, which DFT may not use (14 atoms): 9 s on 4 vCPUs (AMD EPYC).", "r²SCAN single point, 2 runs (14 atoms): 18 s (120 k-points, light settings) and 28 s (40 k-points, spin-polarised) on 4 vCPUs (AMD EPYC).", "r²SCAN single point, 3 runs (14 atoms): from 10 s (120 k-points, spin-polarised, light settings) to 22 s (360 k-points) on 16 vCPUs (AMD EPYC), summing to 46 s.", "r²SCAN relaxation (14 atoms, 135 k-points, 10 steps): 34 s on 16 vCPUs (AMD EPYC).", "r²SCAN single point with band energies (14 atoms, 189 k-points, bands at 225 k-points): 31 s on 16 vCPUs (AMD EPYC).", "Together these used 33 vCPU-minutes."]}}